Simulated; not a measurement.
{"formula": "ZnBeTe2", "space_group": "I-42d", "property": "second-order optical susceptibility", "method": {"name": "r²SCAN perturbation theory to third order, for the electrons at low frequency with the ions held, on the structure from r²SCAN+rVV10", "program": "The DFT code, with our own scripts for the figures over directions", "known_error": "In our tests on 17 crystals with gaps over 1.5 eV in r²SCAN, a main entry was typically 15% from the one measured with infrared light and at worst 3 times it, in NaNO₂, and small entries were far rougher."}, "notes": ["The response has local fields but no excitons, and keeps r²SCAN's own gap, which is about 2.4 eV on its k-mesh, though a mesh can miss the band edges.", "d is half of χ⁽²⁾, in Voigt's notation with x, y and z along a, b and c. Symmetry, and Kleinman's at low frequency, gives the entries that aren't listed, and all change sign in the inverted crystal.", "A powder's d is Kurtz and Perry's root mean square over orientations, which ignores phase matching. The largest d is a size, without its sign.", "A direction in square brackets is a lattice vector's.", "The values leave out spin–orbit coupling.", "The remaining notes are on the crystal's structure and ground state.", "The gap in r²SCAN+rVV10 is typically 20 to 30% too narrow, by our tests.", "With spin–orbit coupling a gap in r²SCAN+rVV10 is usually too narrow, so it needn't be nearer the real one than the gap without."], "values": {"powder_d_pm_per_V": 21.5, "largest_d_with_pump_and_harmonic_polarised_alike_pm_per_V": 29.3, "light_polarised_for_that_d": "along [221]", "d_pm_per_V": {"d14": 25.4}, "refractive_indices_for_light_polarised": {"across c": 2.731, "along c": 2.699}, "miller_ratio_pm_per_V": 0.082}, "structure": {"cell": {"a": 5.872, "c": 11.636}, "sites": [["Zn", "4a", 0, 0, 0], ["Be", "4b", 0, 0, 0.5], ["Te", "8d", 0.276, 0.25, 0.125]], "relaxed_in": "r²SCAN+rVV10", "starting_structure": "a calculated one from the Alexandria database"}, "ground_state": {"method": "r²SCAN+rVV10", "program": "dft", "energy_above_hull_meV_per_atom": 6, "magnetic_order": "none"}, "notes_on_the_results": {"notes": ["Miller's ratio is the powder's d over the cube of the mean linear susceptibility. The run bounds its own numerical error at 0.01 pm/V in an entry of d."]}, "run_times": {"this_property": ["r²SCAN DFPT Raman tensors and χ⁽²⁾ with their ground state (8 atoms, 4×4×4 k-mesh, 7×7×7 k-mesh for the density and further k-points of its own for the field's response): 66 s on 16 vCPUs (AMD EPYC)."]}}